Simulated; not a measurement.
{"formula": "V2CuSn", "space_group": "P4/mmm", "property": "Mössbauer parameters", "of": {"nucleus": "119Sn"}, "method": {"name": "r²SCAN", "program": "dft", "known_error": "In our tests its isomer shifts missed 27 measured ones by 0.12 mm/s on average, and its splittings were typically a quarter off, and too large for tin(II)."}, "notes": ["The parameters are for atoms at rest. Velocities are for the γ ray of 23.87 keV. The splitting has the sign of eQVzz, for the excited level's tabulated quadrupole moment Q of −132 mb (Stone, IAEA, INDC(NDS)-0833, 2021).", "The hyperfine field rests on the calculated magnetic order, leaves out its orbital and dipolar parts, and isn't given as a value. At Sb in Pd₂MnSb it was 15% too large (Phys. Rev. C 13, OSTI 7362589).", "The isomer shift is against CaSnO₃ or SnO₂, from the density at the nucleus by a straight line that is fitted to the measured shifts of 27 sites. How well it ranks similar crystals hasn't been tested.", "Spin–orbit coupling is left out, which can move the gradients at and beside Sn. In our tests it moved some heavy elements' by next to nothing, and Bi's in Bi₂Se₃ by over half.", "The gradients are those of the magnetic state, whose order, uneven filling of the orbitals or slight distortion can give a site a gradient or an asymmetry that the structure's symmetry forbids.", "The remaining notes are on the crystal's structure and ground state.", "r²SCAN can give a metal moments that are too large, or that the real one lacks, and can choose the wrong order.", "r²SCAN's large moments on V made several metals' volumes over 5% too large in our tests."], "structure": {"cell": {"a": 3.822, "c": 4.182}, "sites": [["V", "2e", 0, 0.5, 0.5], ["Cu", "1a", 0, 0, 0], ["Sn", "1c", 0.5, 0.5, 0]], "relaxed_in": "r²SCAN", "starting_structure": "a calculated one from the Alexandria database"}, "values": {"sites": {"Sn": {"isomer_shift_mm_per_s": 1.49, "quadrupole_splitting_mm_per_s": 0.92, "Vzz_1e21_V_per_m2": -11.0, "asymmetry": 0, "Vzz_axis": "along c", "contact_hyperfine_field_T": null}}}, "ground_state": {"method": "r²SCAN", "program": "dft", "energy_above_hull_meV_per_atom": 30, "magnetic_order": "antiferromagnetic"}, "notes_on_the_results": {"notes": ["At Sn the calculation gives a contact hyperfine field of zero.", "By Löwdin's projections, Sn's valence shell holds 1.41 s and 3.34 p electrons, of which the p orbital along the axis of Vzz holds 1.17 electrons, and the two across it 1.09 each on average. These counts move charge from anions to cations, so they compare only between sites with like neighbours, and to about 0.03 electron. In our tests an imbalance of under 0.2 electron followed the gradient poorly. In a few test crystals an s electron was worth about +3.6 mm/s of shift, and a p electron −0.4."]}, "run_times": {"this_property": ["r²SCAN single point with electric field gradients, 2 runs (8 atoms, spin-polarised): 15 s (1,440 k-points) and 39 s (3,150 k-points) on 16 vCPUs.", "r²SCAN single point (8 atoms, 726 k-points, spin-polarised): 52 s on 4 vCPUs (Intel Xeon).", "Together these used 18 vCPU-minutes."]}}